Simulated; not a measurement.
{"formula": "GdAsTe", "space_group": "Pnma", "property": "relaxed structure and formation energy", "method": {"name": "r²SCAN+rVV10", "program": "dft", "known_error": "On compounds with a large volume per atom in our tests, it missed measured formation enthalpies by 0.06 eV per atom and volumes by 1.7% on average. Its competing phases and elements may have used one too. Put on one zero, their energies agreed within 0.13 meV per atom in nine of ten, but about one magnetic run in fifty ended in another state."}, "notes": ["A learned potential took the relaxation's first steps, and DFT finished it. No distortion of lower symmetry was looked for, except any that an order of spins or orbitals brings, so the crystal may be unstable against one.", "The values with spin–orbit coupling rest on a further run, with no atom moved and the spins started along c. All the others leave it out.", "The hull is built from a list of measured and predicted phases of these elements, in the same method. Most of those were relaxed by a learned potential and then loosely by DFT, which in a few left the potential's cell as it was.", "Our list of phases has no other structure of this formula, so none was compared.", "r²SCAN+rVV10 can choose the wrong magnetic order, or give one to a crystal that really has none."], "caution": "Some of these results are doubtful; see the notes after them.", "structure": {"cell": {"a": 7.58, "b": 4.061, "c": 9.965}, "sites": [["Gd", "4c", 0.2296, 0.25, 0.1582], ["As", "4c", 0.0948, 0.25, 0.4609], ["Te", "4c", 0.0862, 0.25, 0.8511]], "relaxed_in": "r²SCAN+rVV10", "before_relaxation": {"source": "a measured one from the Crystallography Open Database", "space_group": "Pnma", "cell": {"a": 7.561, "b": 4.051, "c": 9.92}, "sites": [["Gd", "4c", 0.2286, 0.25, 0.1587], ["As", "4c", 0.0951, 0.25, 0.4608], ["Te", "4c", 0.0866, 0.25, 0.8516]]}}, "values": {"formation_energy_eV_per_atom": -1.381, "energy_above_hull_meV_per_atom": 0, "cohesive_energy_eV_per_atom": 4.67, "band_gap_eV": 0.31, "gap_is_direct": false, "least_direct_gap_eV": 0.34, "density_g_per_cm3": 7.79, "volume_Å3_per_atom": 25.56, "magnetic_order": "antiferromagnetic", "kind_of_order_is_decided_in_this_method": true, "net_moment_μB_per_formula_unit": 0.0, "formation_energy_with_spin_orbit_eV_per_atom": -1.378, "band_gap_with_spin_orbit_eV": 0.28, "dimensions_of_bonding": 3, "is_polar": false, "nearest_neighbours_Å": {"As–As": 2.61, "Gd–As": 3.01, "Gd–Te": 3.12}, "neighbours": {"Gd": "4 As (1 at 3.01, 2 at 3.12 and 1 at 3.18 Å) and 5 Te (2 at 3.12, 2 at 3.14 and 1 at 3.25 Å)", "As": "2 As at 2.61 Å (102° apart) and 4 Gd (1 at 3.01, 2 at 3.12 and 1 at 3.18 Å)", "Te": "5 Gd (2 at 3.12, 2 at 3.14 and 1 at 3.25 Å)"}, "lowest_mixture_of_other_formulas": [{"formula": "Gd2Te3", "space_group": "Pnma", "share_of_atoms": 0.556, "formation_energy_eV_per_atom": -1.648, "structure_is_from": "the Materials Project"}, {"formula": "GdAs", "space_group": "Fm-3m", "share_of_atoms": 0.222, "formation_energy_eV_per_atom": -1.761, "structure_is_from": "the Materials Project"}, {"formula": "As", "share_of_atoms": 0.222}], "energy_above_that_mixture_meV_per_atom": -75}, "measured": ["Measured at 153 K: a = 7.561 Å, b = 4.051 Å and c = 9.920 Å (Huang et al., Inorganic Chemistry, 2000; COD 4321152). The relaxed volume is 0.9% larger. In the measured cell, the relaxed fractional coordinates put every atom within 0.01 Å of its measured place.", "Measured: volume 25.32 Å³/atom (153 K, diffraction)."], "notes_on_the_results": {"notes": ["Through its 4 As and 5 Te, Gd shares faces with 4 Gd, edges with 8 Gd, and corners with 4 Gd.", "The formation energy is relative to ferromagnetic hcp Gd, grey As and trigonal Te.", "The relaxed crystal is itself among the listed phases, and the Materials Project or the COD lists a sample in its space group.", "The band gap is indirect, from a point near k = (0.31, 0, 0.04) to a point near k = (0.5, 0, 0.46). The least direct gap lies at a point near k = (0.5, 0, 0.45). Here k is in the reciprocal axes of the conventional cell.", "Spin–orbit coupling changes the gap by at most a third, and on average narrows the direct gaps by under a third of the least one, so the bands are taken not to be inverted by it.", "In r²SCAN+rVV10, a gap as narrow as this crystal's is often half the real one, or less."]}, "run_times": {"relaxation_and_ground_state": ["r²SCAN+rVV10 single point, 10 runs (spin-polarised): from 7 s (12 atoms, 60 k-points, light settings) to 26 s (12 atoms, 120 k-points) on 16 vCPUs, summing to 2.5 min.", "r²SCAN+rVV10 single point, 6 runs (12 atoms, spin-polarised): from 25 s (60 k-points, light settings) to 57 s (120 k-points) on 4 vCPUs, summing to 3.7 min.", "r²SCAN+rVV10 relaxation (12 atoms, 60 k-points, spin-polarised, 5 steps): 31 s on 16 vCPUs (Intel Xeon).", "r²SCAN+rVV10 single point with band energies, 7 runs (12 atoms, spin-polarised): from 15 s (40 k-points, bands at 13 k-points) to 75 s (120 k-points, bands at 104 k-points) on 16 vCPUs, summing to 5.4 min.", "r²SCAN+rVV10+SOC single point with band energies (12 atoms, 40 k-points, bands at 13 k-points): 6.2 min on 16 vCPUs (Intel Xeon).", "r²SCAN+rVV10+SOC single point with band energies (12 atoms, 40 k-points, with a search for the band edges over many further k-points): 51 s on one H100 GPU.", "Together these used 4.2 vCPU-hours and 51 s of an H100."]}}